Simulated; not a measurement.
{"formula": "BaMnF5", "space_group": "C2/c", "property": "band gap", "method": {"name": "HSE06, without phonons or spin–orbit coupling", "program": "dft", "known_error": "In our tests on 44 magnetic insulators of 3d metals, HSE06 missed the measured gap, mostly an edge of absorption, by 0.7 eV on average, and was usually too wide."}, "notes": ["Excitations within a partly filled d shell can absorb light far below this gap.", "Coordinates of k are in the reciprocal axes of the conventional cell.", "The remaining notes are on the crystal's structure and ground state.", "r²SCAN+U can choose the wrong magnetic order, or give one to a crystal that really has none."], "caution": "The crystal's structure or ground state is in some doubt; see the notes after the results.", "structure": {"cell": {"a": 9.001, "b": 5.672, "c": 8.821, "beta": 116.74}, "sites": [["Ba", "4e", 0, 0.5036, 0.25], ["Mn", "4a", 0, 0, 0], ["F", "4e", 0, 0.0144, 0.25], ["F", "8f", 0.1237, 0.2771, 1.0528], ["F", "8f", 0.1842, 0.1865, 0.6031]], "relaxed_in": "r²SCAN+U (U = 1.7 eV on Mn)", "starting_structure": "a guess, made by putting other elements into another crystal's structure, and relaxing or resizing it with learned potentials"}, "values": {"band_gap_eV": 4.5, "gap_type": "direct", "valence_top_at": "zone-boundary point k = (0.5, 0.5, −0.5)", "conduction_bottom_at": "zone-boundary point k = (0.5, 0.5, −0.5)", "least_direct_gap_eV": 4.5, "sizes_of_the_largest_moments_within_atomic_spheres_μB": {"Mn": 3.24}}, "ground_state": {"method": "r²SCAN+U", "program": "dft", "energy_above_hull_meV_per_atom": 31, "band_gap_eV": 2.7, "magnetic_order": "antiferromagnetic"}, "notes_on_the_results": {"notes": ["The conduction bands are as low at the zone-boundary point k = (0.5, 0.5, 0), to within 0.01 eV.", "The remaining notes are on the crystal's structure and ground state.", "The crystal's relaxation moved far from the starting structure.", "The crystal lies 31 meV per atom above another structure of this formula, a measured one (COD 1535657) in space group P2_12_12_1."]}, "run_times": {"this_property": ["HSE06 single point with band energies (14 atoms, 48 k-points, bands at 3 k-points, spin-polarised): 70 s on 16 vCPUs (Intel Xeon)."]}}